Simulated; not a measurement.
{"formula": "MnF2", "space_group": "P4_2/mnm", "property": "the elastic constants, and the bulk, shear and Young's moduli, in a hybrid", "method": {"name": "small strains in a hybrid, starting from the crystal as relaxed in PBE0", "program": "dft", "run_in": "PBE0", "as_run": ["The DFT code strained the relaxed crystal in PBE0. Its stresses aren't corrected for its coarse k-mesh, since r²SCAN may not hold this insulator's state."], "in_general": "The crystal is strained slightly along each independent direction, in the hybrid that relaxed it and its own magnetic order. Each cell's atoms are relaxed on a coarse k-mesh, and r²SCAN's change of stress on a fine one corrects for that, except in a magnetic or correlated insulator, or where a strain nearly closes r²SCAN's gap. The moduli are Hill's means at 0 K. The DFT code relaxes the crystal and each strained cell's atoms, and gives the stresses. Our own scripts combine them and fit the constants."}, "notes": ["The DFT code strained the relaxed crystal in PBE0. Its stresses aren't corrected for its coarse k-mesh, since r²SCAN may not hold this insulator's state."], "caution": "Some of these results are doubtful; see the notes after them.", "structure": {"cell": {"a": 4.899, "c": 3.31}, "sites": [["Mn", "2a", 0, 0, 0], ["F", "4f", 0.3046, 0.3046, 0]], "relaxed_in": "PBE0", "starting_structure": "a measured one from the Crystallography Open Database"}, "values": {"bulk_modulus_in_GPa": 91, "shear_modulus_in_GPa": 31, "Young's_modulus_in_GPa": 83}, "notes_on_the_results": {"notes": ["Elastic constants in GPa (atoms relaxed under strains of about 1%, x along a and y in the plane of a and b): C₁₁ = 105, C₁₂ = 81.7, C₁₃ = 73.0, C₃₃ = 167, C₄₄ = 29.7, C₆₆ = 70.1.", "A polycrystal, by Hill's mean: bulk modulus 91.1 GPa, shear modulus 30.7 GPa, Young's modulus 82.8 GPa, Poisson's ratio 0.35. The crystal is so anisotropic that the mean is only a rough guide, since Reuss's and Voigt's bounds put the shear modulus between 25.6 and 35.8 GPa."]}, "run_times": {"this_calculation": ["PBE0 relaxation in a fixed cell for the elastic constants, 5 runs (6 atoms, 64 k-points, spin-polarised): from 44 s (2 steps) to 1.8 min (4 steps) on 16 vCPUs (AMD EPYC), summing to 6.0 min."]}}